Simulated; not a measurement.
{"material": "amorphous InLaO₃ on 4H-SiC", "family": "amorphous insulators on GaN and silicon carbide", "design": {"channel": "4H-SiC", "host": "La", "guest": "In", "share": 0.5, "nitrogen": 0}, "what": "one periodic stack of partly crystallised InLaO₃ and 4H-SiC(0001), with two interfaces", "formula": "In19La19C120H24O69Si120", "method": "Quenched from the melt with the learned potential PET-MAD, and partly relaxed in r²SCAN with the channel's inner planes held. The barriers use this stack's line-up, HSE06 edges for the channel, and dielectric-dependent PBE0 edges for the vibrating glass. The channel is two mirrored halves, whose backs are capped with hydrogen and face each other across a gap.", "check_against_measurements": {"summary": "Barriers for holes were compared with 18 photoemission values from three groups, mostly of simple oxides on GaN. A change of insulator within one group's values was 0.63 eV off, against 1.03 eV for predicting no change, but among the metal oxides alone it was hardly better than predicting no change. Barriers for electrons failed the same check (1.6 eV off, no better than no change), and oxynitrides, the interface's own dipole and the other properties are unchecked.", "properties": {"barrier for holes": {"bar": "missed, with an error in a change of 0.63 eV, where 0.5 was allowed and predicting no change gives 1.03", "least_change_taken_as_resolved": "0.65 eV"}}, "failed": {"barrier for electrons": "an error in a change of 1.63 eV, against a bar of 0.50 and 1.60 for predicting no change"}}, "known_limit": "Against 12 measured cases on GaN and SiC, ten of this method's conduction edges were within about 0.8 eV, as often high as low. MgO's was about 3 eV too low, and that of an oxide of Al and Ti 1.5 eV too high. So a change in the barrier for electrons between insulators was no better than predicting none.", "caveats": ["By our own rule, a cell is partly crystallised if its cations' strongest Bragg peak is over half a perfect crystal's. Glassy ones have 0.15 to 0.4 of it, and some lie between.", "The hybrid's gaps of these glasses can miss those of real films by about 2 eV either way. Silica's is 9.9 eV against a measured 8.9 (Afanas'ev and Stesmans, 2000), and MgO's barriers on GaN are 2.3 eV for holes and 0.1 for electrons, against a measured 1.2 and 2.8 (Supardan and colleagues, 2019)."], "quench_ps": 13.8, "partly_crystallised": true, "strongest_bragg_peak_of_the_cations": 0.51, "barriers_ev": {"electrons": null, "holes": null}, "r2scan_gap_at_one_k_point_ev": 0.034, "largest_force_left_ev_angstrom": 1.037, "structure_from_learned_potential": {"lattice_angstrom": [[9.228, 5.328, 0.0], [-9.228, 5.328, 0.0], [0.0, 0.0, 45.882]], "sites_fractional": [["Si", 0.0024, 0.5012, 0.5975], ["Si", 0.1691, 0.8346, 0.5976], ["Si", 0.0006, 0.0005, 0.5992], ["Si", 0.1636, 0.3312, 0.5974], ["Si", 0.3353, 0.6634, 0.5978], ["Si", 0.3337, 0.1678, 0.5979], ["Si", 0.5045, 0.5012, 0.5978], ["Si", 0.6661, 0.8326, 0.5967], ["Si", 0.502, 0.0002, 0.5969], ["Si", 0.6703, 0.3349, 0.5972], ["Si", 0.8356, 0.6674, 0.598], ["Si", 0.8354, 0.166, 0.5979], ["C", 0.1691, 0.6675, 0.5837], ["C", 0.3345, 0.0013, 0.5835], ["C", 0.1667, 0.1654, 0.5837], ["C", 0.335, 0.4978, 0.5836], ["C", 0.4993, 0.8325, 0.583], ["C", 0.5018, 0.3329, 0.5837], ["C", 0.6693, 0.6669, 0.5832], ["C", 0.8352, 1.0, 0.5836], ["C", 0.6686, 0.167, 0.5834], ["C", 0.8355, 0.5013, 0.5833], ["C", 0.0019, 0.8342, 0.5841], ["C", 0.9993, 0.334, 0.5831], ["Si", 0.167, 0.6668, 0.5428], ["Si", 0.3333, 0.0002, 0.5427], ["Si", 0.1664, 0.1661, 0.5429], ["Si", 0.3337, 0.4996, 0.5429], ["Si", 0.4996, 0.8331, 0.5425], ["Si", 0.5, 0.3331, 0.5428], ["Si", 0.6672, 0.6665, 0.5427], ["Si", 0.8341, 0.0002, 0.5429], ["Si", 0.6671, 0.1667, 0.5427], ["Si", 0.8336, 0.5002, 0.5427], ["Si", 0.0001, 0.8336, 0.543], ["Si", 0.9996, 0.3334, 0.5426], ["C", 0.1667, 0.5, 0.5288], ["C", 0.3333, 0.8333, 0.5288], ["C", 0.1667, 1.0, 0.5288], ["C", 0.3333, 0.3333, 0.5288], ["C", 0.5, 0.6667, 0.5288], ["C", 0.5, 0.1667, 0.5288], ["C", 0.6667, 0.5, 0.5288], ["C", 0.8333, 0.8333, 0.5288], ["C", 0.6667, 1.0, 0.5288], ["C", 0.8333, 0.3333, 0.5288], ["C", 0.0, 0.6667, 0.5288], ["C", 0.0, 0.1667, 0.5288], ["Si", 0.1667, 0.5, 0.4875], ["Si", 0.3333, 0.8333, 0.4875], ["Si", 0.1667, 1.0, 0.4875], ["Si", 0.3333, 0.3333, 0.4875], ["Si", 0.5, 0.6667, 0.4875], ["Si", 0.5, 0.1667, 0.4875], ["Si", 0.6667, 0.5, 0.4875], ["Si", 0.8333, 0.8333, 0.4875], ["Si", 0.6667, 1.0, 0.4875], ["Si", 0.8333, 0.3333, 0.4875], ["Si", 0.0, 0.6667, 0.4875], ["Si", 0.0, 0.1667, 0.4875], ["C", 0.1667, 0.6667, 0.4738], ["C", 0.3333, 0.0, 0.4738], ["C", 0.1667, 0.1667, 0.4738], ["C", 0.3333, 0.5, 0.4738], ["C", 0.5, 0.8333, 0.4738], ["C", 0.5, 0.3333, 0.4738], ["C", 0.6667, 0.6667, 0.4738], ["C", 0.8333, 0.0, 0.4738], ["C", 0.6667, 0.1667, 0.4738], ["C", 0.8333, 0.5, 0.4738], ["C", 0.0, 0.8333, 0.4738], ["C", 0.0, 0.3333, 0.4738], ["Si", 0.1667, 0.6667, 0.4326], ["Si", 0.3333, 0.0, 0.4326], ["Si", 0.1667, 0.1667, 0.4326], ["Si", 0.3333, 0.5, 0.4326], ["Si", 0.5, 0.8333, 0.4326], ["Si", 0.5, 0.3333, 0.4326], ["Si", 0.6667, 0.6667, 0.4326], ["Si", 0.8333, 0.0, 0.4326], ["Si", 0.6667, 0.1667, 0.4326], ["Si", 0.8333, 0.5, 0.4326], ["Si", 0.0, 0.8333, 0.4326], ["Si", 0.0, 0.3333, 0.4326], ["C", 1.0, 0.5, 0.419], ["C", 0.1667, 0.8333, 0.419], ["C", 0.0, 0.0, 0.419], ["C", 0.1667, 0.3333, 0.419], ["C", 0.3333, 0.6667, 0.419], ["C", 0.3333, 0.1667, 0.419], ["C", 0.5, 0.5, 0.419], ["C", 0.6667, 0.8333, 0.419], ["C", 0.5, 1.0, 0.419], ["C", 0.6667, 0.3333, 0.419], ["C", 0.8333, 0.6667, 0.419], ["C", 0.8333, 0.1667, 0.419], ["Si", 1.0, 0.5, 0.3778], ["Si", 0.1667, 0.8333, 0.3778], ["Si", 0.0, 0.0, 0.3778], ["Si", 0.1667, 0.3333, 0.3778], ["Si", 0.3333, 0.6667, 0.3778], ["Si", 0.3333, 0.1667, 0.3778], ["Si", 0.5, 0.5, 0.3778], ["Si", 0.6667, 0.8333, 0.3778], ["Si", 0.5, 1.0, 0.3778], ["Si", 0.6667, 0.3333, 0.3778], ["Si", 0.8333, 0.6667, 0.3778], ["Si", 0.8333, 0.1667, 0.3778], ["C", 0.1667, 0.6667, 0.364], ["C", 0.3333, 0.0, 0.364], ["C", 0.1667, 0.1667, 0.364], ["C", 0.3333, 0.5, 0.364], ["C", 0.5, 0.8333, 0.364], ["C", 0.5, 0.3333, 0.364], ["C", 0.6667, 0.6667, 0.364], ["C", 0.8333, 0.0, 0.364], ["C", 0.6667, 0.1667, 0.364], ["C", 0.8333, 0.5, 0.364], ["C", 0.0, 0.8333, 0.364], ["C", 0.0, 0.3333, 0.364], ["H", 0.1667, 0.6667, 0.3407], ["H", 0.3333, 0.0, 0.3407], ["H", 0.1667, 0.1667, 0.3407], ["H", 0.3333, 0.5, 0.3407], ["H", 0.5, 0.8333, 0.3407], ["H", 0.5, 0.3333, 0.3407], ["H", 0.6667, 0.6667, 0.3407], ["H", 0.8333, 0.0, 0.3407], ["H", 0.6667, 0.1667, 0.3407], ["H", 0.8333, 0.5, 0.3407], ["H", 0.0, 0.8333, 0.3407], ["H", 0.0, 0.3333, 0.3407], ["Si", 0.9962, 0.5069, 0.9997], ["Si", 0.1625, 0.8336, 0.9991], ["Si", 0.9971, 0.9987, 0.0], ["Si", 0.1682, 0.3304, 0.9994], ["Si", 0.3326, 0.6678, 0.9998], ["Si", 0.3332, 0.1665, 0.9987], ["Si", 0.4985, 0.4982, 0.9993], ["Si", 0.6662, 0.8387, 0.998], ["Si", 0.5045, 0.0031, 0.9984], ["Si", 0.6688, 0.3353, 0.0005], ["Si", 0.8271, 0.6679, 0.0002], ["Si", 0.8398, 0.174, 0.999], ["C", 0.1663, 0.6696, 0.0136], ["C", 0.3342, 0.9998, 0.0123], ["C", 0.1666, 0.1648, 0.0139], ["C", 0.3327, 0.4999, 0.0134], ["C", 0.4998, 0.8356, 0.0132], ["C", 0.4989, 0.3326, 0.0137], ["C", 0.6618, 0.6694, 0.0133], ["C", 0.8323, 0.0028, 0.0133], ["C", 0.6691, 0.1676, 0.0135], ["C", 0.8313, 0.5032, 0.0146], ["C", 0.9977, 0.8327, 0.014], ["C", 0.0037, 0.3398, 0.013], ["Si", 0.1666, 0.6672, 0.0545], ["Si", 0.3336, 0.9999, 0.054], ["Si", 0.1669, 0.1664, 0.0546], ["Si", 0.3333, 0.4999, 0.0544], ["Si", 0.5003, 0.8339, 0.0543], ["Si", 0.4995, 0.3331, 0.0545], ["Si", 0.6655, 0.6674, 0.0544], ["Si", 0.8327, 0.0003, 0.0543], ["Si", 0.667, 0.1663, 0.0544], ["Si", 0.8331, 0.5006, 0.055], ["Si", 0.9998, 0.8331, 0.0547], ["Si", 0.0007, 0.3346, 0.0543], ["C", 0.1667, 0.5, 0.0685], ["C", 0.3333, 0.8333, 0.0685], ["C", 0.1667, 1.0, 0.0685], ["C", 0.3333, 0.3333, 0.0685], ["C", 0.5, 0.6667, 0.0685], ["C", 0.5, 0.1667, 0.0685], ["C", 0.6667, 0.5, 0.0685], ["C", 0.8333, 0.8333, 0.0685], ["C", 0.6667, 1.0, 0.0685], ["C", 0.8333, 0.3333, 0.0685], ["C", 0.0, 0.6667, 0.0685], ["C", 0.0, 0.1667, 0.0685], ["Si", 0.1667, 0.5, 0.1098], ["Si", 0.3333, 0.8333, 0.1098], ["Si", 0.1667, 1.0, 0.1098], ["Si", 0.3333, 0.3333, 0.1098], ["Si", 0.5, 0.6667, 0.1098], ["Si", 0.5, 0.1667, 0.1098], ["Si", 0.6667, 0.5, 0.1098], ["Si", 0.8333, 0.8333, 0.1098], ["Si", 0.6667, 1.0, 0.1098], ["Si", 0.8333, 0.3333, 0.1098], ["Si", 0.0, 0.6667, 0.1098], ["Si", 0.0, 0.1667, 0.1098], ["C", 0.1667, 0.6667, 0.1235], ["C", 0.3333, 0.0, 0.1235], ["C", 0.1667, 0.1667, 0.1235], ["C", 0.3333, 0.5, 0.1235], ["C", 0.5, 0.8333, 0.1235], ["C", 0.5, 0.3333, 0.1235], ["C", 0.6667, 0.6667, 0.1235], ["C", 0.8333, 0.0, 0.1235], ["C", 0.6667, 0.1667, 0.1235], ["C", 0.8333, 0.5, 0.1235], ["C", 0.0, 0.8333, 0.1235], ["C", 0.0, 0.3333, 0.1235], ["Si", 0.1667, 0.6667, 0.1646], ["Si", 0.3333, 0.0, 0.1646], ["Si", 0.1667, 0.1667, 0.1646], ["Si", 0.3333, 0.5, 0.1646], ["Si", 0.5, 0.8333, 0.1646], ["Si", 0.5, 0.3333, 0.1646], ["Si", 0.6667, 0.6667, 0.1646], ["Si", 0.8333, 0.0, 0.1646], ["Si", 0.6667, 0.1667, 0.1646], ["Si", 0.8333, 0.5, 0.1646], ["Si", 0.0, 0.8333, 0.1646], ["Si", 0.0, 0.3333, 0.1646], ["C", 1.0, 0.5, 0.1782], ["C", 0.1667, 0.8333, 0.1782], ["C", 0.0, 0.0, 0.1782], ["C", 0.1667, 0.3333, 0.1782], ["C", 0.3333, 0.6667, 0.1782], ["C", 0.3333, 0.1667, 0.1782], ["C", 0.5, 0.5, 0.1782], ["C", 0.6667, 0.8333, 0.1782], ["C", 0.5, 1.0, 0.1782], ["C", 0.6667, 0.3333, 0.1782], ["C", 0.8333, 0.6667, 0.1782], ["C", 0.8333, 0.1667, 0.1782], ["Si", 1.0, 0.5, 0.2195], ["Si", 0.1667, 0.8333, 0.2195], ["Si", 0.0, 0.0, 0.2195], ["Si", 0.1667, 0.3333, 0.2195], ["Si", 0.3333, 0.6667, 0.2195], ["Si", 0.3333, 0.1667, 0.2195], ["Si", 0.5, 0.5, 0.2195], ["Si", 0.6667, 0.8333, 0.2195], ["Si", 0.5, 1.0, 0.2195], ["Si", 0.6667, 0.3333, 0.2195], ["Si", 0.8333, 0.6667, 0.2195], ["Si", 0.8333, 0.1667, 0.2195], ["C", 0.1667, 0.6667, 0.2333], ["C", 0.3333, 0.0, 0.2333], ["C", 0.1667, 0.1667, 0.2333], ["C", 0.3333, 0.5, 0.2333], ["C", 0.5, 0.8333, 0.2333], ["C", 0.5, 0.3333, 0.2333], ["C", 0.6667, 0.6667, 0.2333], ["C", 0.8333, 0.0, 0.2333], ["C", 0.6667, 0.1667, 0.2333], ["C", 0.8333, 0.5, 0.2333], ["C", 0.0, 0.8333, 0.2333], ["C", 0.0, 0.3333, 0.2333], ["H", 0.1667, 0.6667, 0.2566], ["H", 0.3333, 0.0, 0.2566], ["H", 0.1667, 0.1667, 0.2566], ["H", 0.3333, 0.5, 0.2566], ["H", 0.5, 0.8333, 0.2566], ["H", 0.5, 0.3333, 0.2566], ["H", 0.6667, 0.6667, 0.2566], ["H", 0.8333, 0.0, 0.2566], ["H", 0.6667, 0.1667, 0.2566], ["H", 0.8333, 0.5, 0.2566], ["H", 0.0, 0.8333, 0.2566], ["H", 0.0, 0.3333, 0.2566], ["O", 0.5393, 0.6822, 0.8721], ["O", 0.7359, 0.5591, 0.9061], ["La", 0.3167, 0.4126, 0.667], ["O", 0.1024, 0.062, 0.8568], ["La", 0.2763, 0.5505, 0.8655], ["O", 0.0069, 0.8731, 0.9069], ["La", 0.1531, 0.0959, 0.8008], ["O", 0.382, 0.7586, 0.7458], ["O", 0.9899, 0.3104, 0.6993], ["O", 0.6647, 0.2026, 0.9093], ["O", 0.8719, 0.3959, 0.7504], ["La", 0.1474, 0.5463, 0.7267], ["O", 0.3369, 0.366, 0.9026], ["O", 0.7652, 0.9175, 0.8345], ["La", 0.5353, 0.3198, 0.9303], ["La", 0.8712, 0.4602, 0.8772], ["O", 0.8414, 0.666, 0.6333], ["La", 0.9151, 0.159, 0.8559], ["O", 0.515, 0.5019, 0.6328], ["In", 0.038, 0.1738, 0.7282], ["O", 0.3507, 0.0079, 0.6817], ["O", 0.1159, 0.624, 0.7776], ["In", 0.6798, 0.5378, 0.6661], ["O", 0.808, 0.0559, 0.7377], ["O", 0.5883, 0.9997, 0.8009], ["O", 0.3354, 0.1704, 0.6336], ["In", 0.8812, 0.3376, 0.662], ["O", 0.3853, 0.1896, 0.784], ["O", 0.9906, 0.5253, 0.9645], ["In", 0.7137, 0.0598, 0.9347], ["O", 0.1902, 0.1812, 0.6965], ["In", 0.8147, 0.5559, 0.7481], ["La", 0.5563, 0.6935, 0.7291], ["In", 0.0292, 0.8373, 0.7336], ["O", 0.7785, 0.9882, 0.899], ["O", 0.1529, 0.8308, 0.9632], ["In", 0.7763, 0.9879, 0.7851], ["O", 0.6918, 0.7744, 0.7741], ["La", 0.1391, 0.1057, 0.9297], ["La", 0.611, 0.2444, 0.801], ["O", 0.6945, 0.1695, 0.682], ["La", 0.1572, 0.8753, 0.867], ["O", 0.0793, 0.6555, 0.9056], ["O", 0.0371, 0.0123, 0.7556], ["In", 0.9464, 0.6897, 0.9347], ["O", 0.9925, 0.9929, 0.9652], ["O", 0.2475, 0.9336, 0.7435], ["La", 0.7661, 0.9507, 0.6699], ["In", 0.3642, 0.8215, 0.6598], ["In", 0.4194, 0.9401, 0.7199], ["O", 0.917, 0.6813, 0.8524], ["O", 0.4573, 0.2121, 0.8438], ["In", 0.0132, 0.6836, 0.6634], ["O", 0.3334, 0.1624, 0.9631], ["O", 0.1503, 0.3246, 0.6318], ["O", 0.6608, 0.8497, 0.9621], ["La", 0.1173, 0.4574, 0.935], ["O", 0.3514, 0.6773, 0.819], ["O", 0.3326, 0.6542, 0.9111], ["In", 0.1683, 0.0275, 0.6644], ["O", 0.5911, 0.4826, 0.7478], ["O", 0.5017, 0.0026, 0.6322], ["O", 0.5144, 0.0049, 0.9621], ["O", 0.5514, 0.143, 0.741], ["La", 0.3291, 0.8513, 0.7865], ["O", 0.8609, 0.1929, 0.9638], ["In", 0.5379, 0.1165, 0.8726], ["O", 0.9999, 0.9988, 0.6344], ["O", 0.332, 0.6689, 0.9644], ["O", 0.6747, 0.3354, 0.9659], ["La", 0.1416, 0.4313, 0.7976], ["In", 0.7624, 0.2187, 0.7249], ["O", 0.8374, 0.1637, 0.633], ["O", 0.0114, 0.8538, 0.688], ["O", 0.8466, 0.5018, 0.6843], ["In", 0.3106, 0.2506, 0.8652], ["O", 0.687, 0.7109, 0.6879], ["In", 0.5238, 0.1833, 0.6612], ["O", 0.1829, 0.3356, 0.7563], ["La", 0.7911, 0.7823, 0.8751], ["O", 0.1863, 0.6907, 0.6868], ["O", 0.7352, 0.2356, 0.8474], ["O", 0.1715, 0.3175, 0.9642], ["La", 0.5337, 0.6554, 0.9291], ["O", 0.8065, 0.669, 0.9655], ["O", 0.4944, 0.4885, 0.9638], ["O", 0.0386, 0.5034, 0.8377], ["La", 0.3235, 0.8537, 0.9299], ["O", 0.175, 0.8389, 0.6334], ["O", 0.679, 0.3399, 0.6327], ["La", 0.3961, 0.2523, 0.7342], ["O", 0.1418, 0.8692, 0.8137], ["O", 0.7778, 0.5173, 0.7953], ["In", 0.5997, 0.5755, 0.799], ["O", 0.6595, 0.8307, 0.6313], ["O", 0.2256, 0.3429, 0.8358], ["In", 0.987, 0.6395, 0.8118], ["O", 0.338, 0.5195, 0.7098], ["O", 0.0048, 0.5079, 0.6329], ["O", 0.0263, 0.3575, 0.8895], ["O", 0.3369, 0.6549, 0.6328], ["O", 0.5265, 0.8664, 0.6913], ["O", 0.4142, 0.8964, 0.8645], ["In", 0.5444, 0.8359, 0.8388], ["O", 0.5071, 0.3468, 0.6849], ["O", 0.9575, 0.1689, 0.8034], ["O", 0.3363, 0.0736, 0.9009]]}, "structure_after_r2scan": {"lattice_angstrom": [[9.228, 5.328, 0.0], [-9.228, 5.328, 0.0], [0.0, 0.0, 45.882]], "sites_fractional": [["Si", 0.0007, 0.5014, 0.5981], ["Si", 0.1681, 0.8353, 0.5977], ["Si", 0.9984, 0.0003, 0.5991], ["Si", 0.1624, 0.3312, 0.5978], ["Si", 0.3341, 0.6638, 0.5983], ["Si", 0.3321, 0.1682, 0.5978], ["Si", 0.5023, 0.5013, 0.5973], ["Si", 0.6644, 0.8324, 0.5966], ["Si", 0.5006, 0.0009, 0.5971], ["Si", 0.6693, 0.3357, 0.5975], ["Si", 0.8344, 0.6677, 0.5979], ["Si", 0.8338, 0.1662, 0.598], ["C", 0.1671, 0.667, 0.5844], ["C", 0.3329, 0.0012, 0.5838], ["C", 0.1646, 0.1651, 0.584], ["C", 0.3325, 0.4976, 0.5839], ["C", 0.4972, 0.8323, 0.5834], ["C", 0.5002, 0.3326, 0.5839], ["C", 0.6677, 0.6664, 0.5834], ["C", 0.8328, 0.9996, 0.5838], ["C", 0.6669, 0.1673, 0.5838], ["C", 0.8342, 0.5011, 0.5837], ["C", 0.0004, 0.834, 0.5844], ["C", 0.9978, 0.334, 0.5837], ["Si", 0.167, 0.6669, 0.543], ["Si", 0.3334, 0.0005, 0.5427], ["Si", 0.1664, 0.1664, 0.5429], ["Si", 0.3335, 0.4999, 0.5429], ["Si", 0.4994, 0.8333, 0.5426], ["Si", 0.5002, 0.3333, 0.5428], ["Si", 0.6674, 0.6668, 0.5426], ["Si", 0.8339, 0.0004, 0.5428], ["Si", 0.6672, 0.1671, 0.5428], ["Si", 0.8338, 0.5004, 0.5427], ["Si", 0.0003, 0.8339, 0.543], ["Si", 0.9997, 0.3338, 0.5428], ["C", 0.1667, 0.5, 0.5288], ["C", 0.3333, 0.8333, 0.5288], ["C", 0.1667, 1.0, 0.5288], ["C", 0.3333, 0.3333, 0.5288], ["C", 0.5, 0.6667, 0.5288], ["C", 0.5, 0.1667, 0.5288], ["C", 0.6667, 0.5, 0.5288], ["C", 0.8333, 0.8333, 0.5288], ["C", 0.6667, 1.0, 0.5288], ["C", 0.8333, 0.3333, 0.5288], ["C", 0.0, 0.6667, 0.5288], ["C", 0.0, 0.1667, 0.5288], ["Si", 0.1667, 0.5, 0.4875], ["Si", 0.3333, 0.8333, 0.4875], ["Si", 0.1667, 1.0, 0.4875], ["Si", 0.3333, 0.3333, 0.4875], ["Si", 0.5, 0.6667, 0.4875], ["Si", 0.5, 0.1667, 0.4875], ["Si", 0.6667, 0.5, 0.4875], ["Si", 0.8333, 0.8333, 0.4875], ["Si", 0.6667, 1.0, 0.4875], ["Si", 0.8333, 0.3333, 0.4875], ["Si", 0.0, 0.6667, 0.4875], ["Si", 0.0, 0.1667, 0.4875], ["C", 0.1667, 0.6667, 0.4738], ["C", 0.3333, 0.0, 0.4738], ["C", 0.1667, 0.1667, 0.4738], ["C", 0.3333, 0.5, 0.4738], ["C", 0.5, 0.8333, 0.4738], ["C", 0.5, 0.3333, 0.4738], ["C", 0.6667, 0.6667, 0.4738], ["C", 0.8333, 0.0, 0.4738], ["C", 0.6667, 0.1667, 0.4738], ["C", 0.8333, 0.5, 0.4738], ["C", 0.0, 0.8333, 0.4738], ["C", 0.0, 0.3333, 0.4738], ["Si", 0.1667, 0.6667, 0.4326], ["Si", 0.3333, 0.0, 0.4326], ["Si", 0.1667, 0.1667, 0.4326], ["Si", 0.3333, 0.5, 0.4326], ["Si", 0.5, 0.8333, 0.4326], ["Si", 0.5, 0.3333, 0.4326], ["Si", 0.6667, 0.6667, 0.4326], ["Si", 0.8333, 0.0, 0.4326], ["Si", 0.6667, 0.1667, 0.4326], ["Si", 0.8333, 0.5, 0.4326], ["Si", 0.0, 0.8333, 0.4326], ["Si", 0.0, 0.3333, 0.4326], ["C", 1.0, 0.5, 0.419], ["C", 0.1667, 0.8333, 0.419], ["C", 0.0, 0.0, 0.419], ["C", 0.1667, 0.3333, 0.419], ["C", 0.3333, 0.6667, 0.419], ["C", 0.3333, 0.1667, 0.419], ["C", 0.5, 0.5, 0.419], ["C", 0.6667, 0.8333, 0.419], ["C", 0.5, 1.0, 0.419], ["C", 0.6667, 0.3333, 0.419], ["C", 0.8333, 0.6667, 0.419], ["C", 0.8333, 0.1667, 0.419], ["Si", 1.0, 0.5, 0.3778], ["Si", 0.1667, 0.8333, 0.3778], ["Si", 0.0, 0.0, 0.3778], ["Si", 0.1667, 0.3333, 0.3778], ["Si", 0.3333, 0.6667, 0.3778], ["Si", 0.3333, 0.1667, 0.3778], ["Si", 0.5, 0.5, 0.3778], ["Si", 0.6667, 0.8333, 0.3778], ["Si", 0.5, 1.0, 0.3778], ["Si", 0.6667, 0.3333, 0.3778], ["Si", 0.8333, 0.6667, 0.3778], ["Si", 0.8333, 0.1667, 0.3778], ["C", 0.1667, 0.6667, 0.364], ["C", 0.3333, 0.0, 0.364], ["C", 0.1667, 0.1667, 0.364], ["C", 0.3333, 0.5, 0.364], ["C", 0.5, 0.8333, 0.364], ["C", 0.5, 0.3333, 0.364], ["C", 0.6667, 0.6667, 0.364], ["C", 0.8333, 0.0, 0.364], ["C", 0.6667, 0.1667, 0.364], ["C", 0.8333, 0.5, 0.364], ["C", 0.0, 0.8333, 0.364], ["C", 0.0, 0.3333, 0.364], ["H", 0.1667, 0.6667, 0.3407], ["H", 0.3333, 0.0, 0.3407], ["H", 0.1667, 0.1667, 0.3407], ["H", 0.3333, 0.5, 0.3407], ["H", 0.5, 0.8333, 0.3407], ["H", 0.5, 0.3333, 0.3407], ["H", 0.6667, 0.6667, 0.3407], ["H", 0.8333, 0.0, 0.3407], ["H", 0.6667, 0.1667, 0.3407], ["H", 0.8333, 0.5, 0.3407], ["H", 0.0, 0.8333, 0.3407], ["H", 0.0, 0.3333, 0.3407], ["Si", 0.9986, 0.5048, 0.9988], ["Si", 0.1652, 0.8336, 0.9983], ["Si", 0.9981, 0.999, 0.9996], ["Si", 0.1685, 0.3283, 0.9995], ["Si", 0.3314, 0.6657, 0.0001], ["Si", 0.3347, 0.1657, 0.9989], ["Si", 0.4988, 0.4968, 0.9993], ["Si", 0.666, 0.8362, 0.9983], ["Si", 0.505, 0.0025, 0.9985], ["Si", 0.6702, 0.3355, 0.0002], ["Si", 0.8296, 0.6679, 0.9991], ["Si", 0.8392, 0.1722, 0.9987], ["C", 0.1646, 0.6674, 0.0138], ["C", 0.3338, 0.9978, 0.0126], ["C", 0.1662, 0.1622, 0.0141], ["C", 0.3321, 0.4975, 0.0136], ["C", 0.4988, 0.8328, 0.0134], ["C", 0.4991, 0.331, 0.0138], ["C", 0.6626, 0.667, 0.0131], ["C", 0.8311, 0.0003, 0.0133], ["C", 0.6687, 0.1662, 0.0136], ["C", 0.8328, 0.5021, 0.0141], ["C", 0.9981, 0.8312, 0.0135], ["C", 0.0025, 0.3368, 0.013], ["Si", 0.1666, 0.6674, 0.0545], ["Si", 0.3339, 0.9998, 0.054], ["Si", 0.1673, 0.1663, 0.0546], ["Si", 0.3336, 0.4999, 0.0545], ["Si", 0.5006, 0.834, 0.0544], ["Si", 0.5, 0.3332, 0.0545], ["Si", 0.6664, 0.6674, 0.0543], ["Si", 0.8331, 0.0004, 0.0543], ["Si", 0.6675, 0.1668, 0.0544], ["Si", 0.8341, 0.5012, 0.0546], ["Si", 0.0003, 0.8333, 0.0544], ["Si", 0.001, 0.3347, 0.0542], ["C", 0.1667, 0.5, 0.0685], ["C", 0.3333, 0.8333, 0.0685], ["C", 0.1667, 1.0, 0.0685], ["C", 0.3333, 0.3333, 0.0685], ["C", 0.5, 0.6667, 0.0685], ["C", 0.5, 0.1667, 0.0685], ["C", 0.6667, 0.5, 0.0685], ["C", 0.8333, 0.8333, 0.0685], ["C", 0.6667, 1.0, 0.0685], ["C", 0.8333, 0.3333, 0.0685], ["C", 0.0, 0.6667, 0.0685], ["C", 0.0, 0.1667, 0.0685], ["Si", 0.1667, 0.5, 0.1098], ["Si", 0.3333, 0.8333, 0.1098], ["Si", 0.1667, 1.0, 0.1098], ["Si", 0.3333, 0.3333, 0.1098], ["Si", 0.5, 0.6667, 0.1098], ["Si", 0.5, 0.1667, 0.1098], ["Si", 0.6667, 0.5, 0.1098], ["Si", 0.8333, 0.8333, 0.1098], ["Si", 0.6667, 1.0, 0.1098], ["Si", 0.8333, 0.3333, 0.1098], ["Si", 0.0, 0.6667, 0.1098], ["Si", 0.0, 0.1667, 0.1098], ["C", 0.1667, 0.6667, 0.1235], ["C", 0.3333, 0.0, 0.1235], ["C", 0.1667, 0.1667, 0.1235], ["C", 0.3333, 0.5, 0.1235], ["C", 0.5, 0.8333, 0.1235], ["C", 0.5, 0.3333, 0.1235], ["C", 0.6667, 0.6667, 0.1235], ["C", 0.8333, 0.0, 0.1235], ["C", 0.6667, 0.1667, 0.1235], ["C", 0.8333, 0.5, 0.1235], ["C", 0.0, 0.8333, 0.1235], ["C", 0.0, 0.3333, 0.1235], ["Si", 0.1667, 0.6667, 0.1646], ["Si", 0.3333, 0.0, 0.1646], ["Si", 0.1667, 0.1667, 0.1646], ["Si", 0.3333, 0.5, 0.1646], ["Si", 0.5, 0.8333, 0.1646], ["Si", 0.5, 0.3333, 0.1646], ["Si", 0.6667, 0.6667, 0.1646], ["Si", 0.8333, 0.0, 0.1646], ["Si", 0.6667, 0.1667, 0.1646], ["Si", 0.8333, 0.5, 0.1646], ["Si", 0.0, 0.8333, 0.1646], ["Si", 0.0, 0.3333, 0.1646], ["C", 1.0, 0.5, 0.1782], ["C", 0.1667, 0.8333, 0.1782], ["C", 0.0, 0.0, 0.1782], ["C", 0.1667, 0.3333, 0.1782], ["C", 0.3333, 0.6667, 0.1782], ["C", 0.3333, 0.1667, 0.1782], ["C", 0.5, 0.5, 0.1782], ["C", 0.6667, 0.8333, 0.1782], ["C", 0.5, 1.0, 0.1782], ["C", 0.6667, 0.3333, 0.1782], ["C", 0.8333, 0.6667, 0.1782], ["C", 0.8333, 0.1667, 0.1782], ["Si", 1.0, 0.5, 0.2195], ["Si", 0.1667, 0.8333, 0.2195], ["Si", 0.0, 0.0, 0.2195], ["Si", 0.1667, 0.3333, 0.2195], ["Si", 0.3333, 0.6667, 0.2195], ["Si", 0.3333, 0.1667, 0.2195], ["Si", 0.5, 0.5, 0.2195], ["Si", 0.6667, 0.8333, 0.2195], ["Si", 0.5, 1.0, 0.2195], ["Si", 0.6667, 0.3333, 0.2195], ["Si", 0.8333, 0.6667, 0.2195], ["Si", 0.8333, 0.1667, 0.2195], ["C", 0.1667, 0.6667, 0.2333], ["C", 0.3333, 0.0, 0.2333], ["C", 0.1667, 0.1667, 0.2333], ["C", 0.3333, 0.5, 0.2333], ["C", 0.5, 0.8333, 0.2333], ["C", 0.5, 0.3333, 0.2333], ["C", 0.6667, 0.6667, 0.2333], ["C", 0.8333, 0.0, 0.2333], ["C", 0.6667, 0.1667, 0.2333], ["C", 0.8333, 0.5, 0.2333], ["C", 0.0, 0.8333, 0.2333], ["C", 0.0, 0.3333, 0.2333], ["H", 0.1667, 0.6667, 0.2566], ["H", 0.3333, 0.0, 0.2566], ["H", 0.1667, 0.1667, 0.2566], ["H", 0.3333, 0.5, 0.2566], ["H", 0.5, 0.8333, 0.2566], ["H", 0.5, 0.3333, 0.2566], ["H", 0.6667, 0.6667, 0.2566], ["H", 0.8333, 0.0, 0.2566], ["H", 0.6667, 0.1667, 0.2566], ["H", 0.8333, 0.5, 0.2566], ["H", 0.0, 0.8333, 0.2566], ["H", 0.0, 0.3333, 0.2566], ["O", 0.5546, 0.6491, 0.8594], ["O", 0.7479, 0.5419, 0.9061], ["La", 0.315, 0.4236, 0.6663], ["O", 0.1129, 0.0502, 0.8557], ["La", 0.2994, 0.5591, 0.8637], ["O", 0.0123, 0.8513, 0.9056], ["La", 0.1739, 0.0912, 0.7974], ["O", 0.3623, 0.7625, 0.7431], ["O", 0.9766, 0.3052, 0.7018], ["O", 0.6535, 0.1542, 0.9076], ["O", 0.8366, 0.3813, 0.7535], ["La", 0.1442, 0.5448, 0.7259], ["O", 0.3495, 0.3234, 0.9033], ["O", 0.7933, 0.912, 0.8313], ["La", 0.5334, 0.276, 0.9286], ["La", 0.8847, 0.4467, 0.8752], ["O", 0.8391, 0.6665, 0.6337], ["La", 0.9367, 0.1501, 0.8547], ["O", 0.5079, 0.5016, 0.6327], ["In", 0.027, 0.1554, 0.728], ["O", 0.3423, 0.0109, 0.6828], ["O", 0.1135, 0.6063, 0.7764], ["In", 0.6715, 0.5413, 0.6643], ["O", 0.7965, 0.0393, 0.7365], ["O", 0.6012, 0.9851, 0.7982], ["O", 0.3318, 0.1708, 0.6339], ["In", 0.871, 0.3349, 0.6619], ["O", 0.4297, 0.2747, 0.7856], ["O", 0.9977, 0.5177, 0.9634], ["In", 0.7268, 0.0379, 0.9341], ["O", 0.1801, 0.1811, 0.696], ["In", 0.819, 0.5502, 0.7341], ["La", 0.5525, 0.7126, 0.7279], ["In", 0.0351, 0.8372, 0.7355], ["O", 0.7868, 0.9559, 0.8991], ["O", 0.1601, 0.8312, 0.9624], ["In", 0.8007, 0.9758, 0.7836], ["O", 0.6382, 0.7443, 0.781], ["La", 0.1437, 0.0775, 0.9286], ["La", 0.6301, 0.2337, 0.7977], ["O", 0.686, 0.1747, 0.6826], ["La", 0.1732, 0.8649, 0.865], ["O", 0.1034, 0.6442, 0.9051], ["O", 0.9852, 0.9747, 0.7602], ["In", 0.9571, 0.6715, 0.934], ["O", 0.9901, 0.9923, 0.9648], ["O", 0.2493, 0.9731, 0.7491], ["La", 0.7609, 0.9539, 0.6684], ["In", 0.359, 0.8245, 0.6597], ["In", 0.4076, 0.9531, 0.7211], ["O", 0.9375, 0.6697, 0.8519], ["O", 0.4393, 0.158, 0.8407], ["In", 0.0093, 0.6865, 0.6631], ["O", 0.336, 0.1595, 0.9634], ["O", 0.1477, 0.3234, 0.6326], ["O", 0.6596, 0.8402, 0.9623], ["La", 0.1403, 0.4543, 0.9336], ["O", 0.3611, 0.6439, 0.8121], ["O", 0.3796, 0.6437, 0.9106], ["In", 0.161, 0.0288, 0.6639], ["O", 0.6056, 0.5064, 0.7434], ["O", 0.4985, 0.0043, 0.6328], ["O", 0.5152, 0.003, 0.9628], ["O", 0.548, 0.1432, 0.7435], ["La", 0.3324, 0.8295, 0.7887], ["O", 0.856, 0.1853, 0.9636], ["In", 0.545, 0.0793, 0.8681], ["O", 0.9921, 0.9966, 0.6347], ["O", 0.3226, 0.6618, 0.9651], ["O", 0.6779, 0.337, 0.9657], ["La", 0.1512, 0.4162, 0.7965], ["In", 0.754, 0.2065, 0.7255], ["O", 0.8327, 0.1624, 0.6335], ["O", 0.0127, 0.8552, 0.6897], ["O", 0.838, 0.5071, 0.6869], ["In", 0.3232, 0.238, 0.8625], ["O", 0.677, 0.7105, 0.6878], ["In", 0.5148, 0.1839, 0.6604], ["O", 0.1895, 0.2842, 0.7575], ["La", 0.8061, 0.7703, 0.8707], ["O", 0.1786, 0.6866, 0.6869], ["O", 0.7442, 0.2218, 0.8464], ["O", 0.1707, 0.3106, 0.9647], ["La", 0.5852, 0.6436, 0.9288], ["O", 0.8141, 0.6691, 0.9641], ["O", 0.495, 0.4853, 0.964], ["O", 0.0519, 0.4946, 0.8355], ["La", 0.3418, 0.8365, 0.9301], ["O", 0.1735, 0.8406, 0.634], ["O", 0.6782, 0.3431, 0.6334], ["La", 0.3945, 0.2716, 0.7326], ["O", 0.1449, 0.8549, 0.811], ["O", 0.756, 0.4961, 0.8042], ["In", 0.6012, 0.5385, 0.7888], ["O", 0.6538, 0.8262, 0.6314], ["O", 0.2372, 0.3379, 0.8365], ["In", 0.9835, 0.6223, 0.8095], ["O", 0.3359, 0.5109, 0.714], ["O", 0.9991, 0.5077, 0.6342], ["O", 0.0337, 0.3422, 0.8895], ["O", 0.3333, 0.6541, 0.6337], ["O", 0.519, 0.8726, 0.6923], ["O", 0.42, 0.8593, 0.8563], ["In", 0.5658, 0.8097, 0.8291], ["O", 0.5018, 0.3519, 0.6844], ["O", 0.974, 0.1665, 0.8028], ["O", 0.3434, 0.0344, 0.9012]]}, "definitions": "The barrier for holes is the channel's valence edge less the insulator's, and that for electrons is the insulator's conduction edge less the channel's. By our own rule, the glass's valence edge passes over one filled level for every 20 anions, which in oxides usually puts it 0.2 to 0.7 eV under the highest, and with nitrogen can put it further. Its conduction edge passes over up to as many empty levels that are spread over fewer than ten atoms.", "notes_on_the_results": {"why_null": "Most of this design's stacks have no gap, so charge can cross their interfaces and pin the line-up. The mean barriers are left null, as are those of each stack with no gap."}, "run_times": ["r²SCAN and HSE06 on the channel's crystal (8 atoms): 8 s on 16 vCPUs (Intel Xeon).", "melt, quench and vibrations of the glass with PET-MAD, 6 runs (100 atoms): 862 to 1,964 s each on 4 vCPUs (AMD EPYC, Intel Xeon).", "r²SCAN relaxation of the glass in the DFT code, 6 runs (100 atoms): 172 to 938 s each on 16 vCPUs (AMD EPYC, Intel Xeon).", "levels of the glass in the DFT code, once with HSE06 and twice with dielectric-dependent PBE0, 6 runs (100 atoms): 306 to 519 s each on 16 vCPUs (AMD EPYC, Intel Xeon).", "melt and quench of the insulator on the channel with PET-MAD, 10 runs (275 atoms): 646 to 1,618 s each on 16 vCPUs (AMD EPYC, Intel Xeon).", "r²SCAN relaxation of the stack in the DFT code, 10 runs (371 atoms): 220 to 592 s each on 16 vCPUs (AMD EPYC, Intel Xeon)."]}